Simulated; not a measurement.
{"formula": "BaRhAuSb2", "space_group": "P4/nmm", "property": "orbital make-up of the electronic states", "method": {"name": "r²SCAN+rVV10, with Löwdin's projections of the states", "program": "our DFT code", "known_error": "In our tests on 61 crystals, our DFT code and VASP agreed within 0.05 eV on a centre and 1 point on a share nine times in ten, but another choice of orbitals often changes a share by 10 to 60% of itself, and typically moves a centre by 0.1 eV, or by 0.3 for an early metal's d and 0.7 for a metal's p."}, "notes": ["Our DFT code projects the states on free atoms' orbitals, made orthogonal by Löwdin's method, and our own script averages over energy, so counts and shares are approximate.", "A shell's centre is the mean energy of the middle 80% of its filled states, over all its element's atoms, and its marks are the means around their 10% and 90% points. Its count includes its share of the bonds, so a formally empty shell has one too.", "Energies are from the Fermi level, and states are counted down to −12 eV, or −17 for Ba 5p, Sb 5s and Sb 5p. A shell may have gaps between its marks, so its centre is a mean and needn't be a level. Weight in a distant band can pull a mark far out, and the centre too.", "Densities of states are of both spins, and are converged to about 5%, except beside narrow peaks and in dips. Those at the Fermi level are averaged over about 0.1 eV, so beside a steep edge they take in its tail.", "The rest of the states lies in shells that aren't named, such as most elements' outer s, or in no orbital, as between the atoms. Most metals' empty p shells aren't projected on, so their neighbours' counts and shares take in part of that weight.", "The empty d shell of Ba is projected on for the shares, and not for the counts.", "The d shell of Ba is wide enough to take in part of the neighbours' states, so its weight at the Fermi level can be too high.", "These states are calculated without spin–orbit coupling, which would split Au 5d, Ba 5p and Sb 5p."], "values": {"filled_shells": {"Ba 5p": {"electrons_per_atom": 6.0, "centre_eV": -13.37, "lower_mark_eV": -13.6, "upper_mark_eV": -12.2}, "Rh 4d": {"electrons_per_atom": 8.5, "centre_eV": -2.52, "lower_mark_eV": -4.4, "upper_mark_eV": -1.0}, "Au 5d": {"electrons_per_atom": 9.7, "centre_eV": -4.59, "lower_mark_eV": -5.5, "upper_mark_eV": -3.0}, "Sb 5s": {"electrons_per_atom": 1.7, "centre_eV": -9.67, "lower_mark_eV": -11.0, "upper_mark_eV": -4.6}, "Sb 5p": {"electrons_per_atom": 3.7, "centre_eV": -3.21, "lower_mark_eV": -6.0, "upper_mark_eV": -0.7}}, "states_at_the_fermi_level_per_eV_per_atom": 0.41, "mean_states_per_eV_per_atom_in_ranges_from_the_fermi_level": {"−1.5 to 0 eV": 0.61, "−0.3 to 0 eV": 0.43, "0 to 0.3 eV": 0.39, "0 to 1.5 eV": 0.32}, "shares_at_the_fermi_level_percent": {"Sb 5p": 41, "Rh 4d": 25, "Ba 5d": 14, "Au 5d": 5, "Sb 5s": 5, "the rest": 10}, "states_at_the_fermi_level_per_eV_per_atom_of_its_element": {"Ba 5d": 0.29, "Rh 4d": 0.5, "Au 5d": 0.1, "Sb 5s": 0.047, "Sb 5p": 0.42}}, "structure": {"origin_choice": 2, "cell": {"a": 4.777, "c": 10.644}, "sites": [["Ba", "2c", 0.25, 0.25, 0.2466], ["Rh", "2c", 0.25, 0.25, 0.6085], ["Au", "2a", 0.75, 0.25, 0], ["Sb", "2b", 0.75, 0.25, 0.5], ["Sb", "2c", 0.25, 0.25, 0.8544]], "relaxed_in": "r²SCAN+rVV10", "starting_structure": "a calculated one from the Open Quantum Materials Database"}, "ground_state": {"method": "r²SCAN+rVV10", "program": "our DFT code", "energy_above_hull_meV_per_atom": 71, "magnetic_order": "none"}, "notes_on_the_results": {"notes": ["Within 1.5 eV of the Fermi level the density of states, per eV and atom and averaged over about 0.1 eV, is highest (0.83) at −1.35 eV. It stays above half of that from −2.78 to −0.03 eV, which reaches beyond those 1.5 eV. Within 1.5 eV of the Fermi level it is lowest (0.24) at +1.25 eV.", "The remaining notes are on the crystal's structure and ground state.", "The crystal's relaxation began in space group P2_1/m with 10 atoms in the primitive cell, and ended within 0.03 Å of the higher symmetry of space group P4/nmm."]}, "run_times": {"this_property": ["Our DFT code, r²SCAN+rVV10 single point with density of states, 2 runs (10 atoms, 256 k-points, 1,372-point k-mesh for the density of states): 1.7 to 1.8 min each on 16 vCPUs (Intel Xeon).", "Of these, the runs added for the analysis of the shells (methods run: r²SCAN+rVV10) used 29 vCPU-minutes.", "Of these, the runs added for the analysis of the Fermi level (methods run: r²SCAN+rVV10) used 27 vCPU-minutes.", "A calculation may also rest on runs that weren't added for it."]}}